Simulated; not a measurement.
{"formula": "MgPd8Zn2", "space_group": "C2/m", "property": "electric field gradients and quadrupole couplings", "method": {"name": "r²SCAN", "program": "our DFT code", "known_error": "In our tests on 74 crystals, 83 quadrupole couplings of various elements lay typically 10% from the measured ones, and within 25% four times in five, though small ones can be far off."}, "notes": ["The gradients are for atoms at rest. Vzz is the tensor's principal value of largest size. A coupling is the size of eQVzz/h, for the isotope's tabulated quadrupole moment Q (Stone, IAEA, INDC(NDS)-0833, 2021). A site's number counts its element's sites in the structure's order."], "caution": "Some of these results are doubtful; see the notes after them.", "values": {"sites": {"Mg": {"Vzz_1e21_V_per_m2": -0.31, "asymmetry": 0.65, "isotope": "25Mg", "quadrupole_coupling_size_MHz": 1.47, "highest_NQR_line_MHz": 0.412}, "Pd1": {"Vzz_1e21_V_per_m2": 2.74, "asymmetry": 0.41, "isotope": "105Pd", "quadrupole_coupling_size_MHz": 43.7, "highest_NQR_line_MHz": 12.7}, "Pd2": {"Vzz_1e21_V_per_m2": 2.09, "asymmetry": 0.23, "isotope": "105Pd", "quadrupole_coupling_size_MHz": 33.4, "highest_NQR_line_MHz": 9.91}, "Pd3": {"Vzz_1e21_V_per_m2": -3.99, "asymmetry": 0.7, "isotope": "105Pd", "quadrupole_coupling_size_MHz": 63.7, "highest_NQR_line_MHz": 17.7}, "Pd4": {"Vzz_1e21_V_per_m2": -2.04, "asymmetry": 0.8, "isotope": "105Pd", "quadrupole_coupling_size_MHz": 32.6, "highest_NQR_line_MHz": 8.91}, "Zn": {"Vzz_1e21_V_per_m2": -1.65, "asymmetry": 0.11, "Vzz_axis": "at 35° to its shortest bond (to Pd)", "isotope": "67Zn", "quadrupole_coupling_size_MHz": 4.87, "highest_NQR_line_MHz": 1.46}}}, "structure": {"cell": {"a": 13.701, "b": 4.001, "c": 6.198, "beta": 107.52}, "sites": [["Mg", "2a", 0, 0, 0], ["Pd", "4i", 0.1, 0, 0.4653], ["Pd", "4i", 0.1803, 0, 0.9211], ["Pd", "4i", 0.3547, 0, 0.7974], ["Pd", "4i", 0.4558, 0, 0.2718], ["Zn", "4i", 0.2758, 0, 0.3515]], "relaxed_in": "r²SCAN", "starting_structure": "a calculated one from the Alexandria database"}, "ground_state": {"method": "r²SCAN", "program": "our DFT code", "energy_above_hull_meV_per_atom": 18, "magnetic_order": "none"}, "notes_on_the_results": {"notes": ["The gradient at Pd1, Pd2, Pd3 and Pd4 is what is left of large parts that cancel. In our repeats of gradients over 0.3 × 10²¹ V/m² that passed our other checks, our DFT code's and VASP's sizes differed by over a quarter at 3 of 36 sites of Pd and 12 of 55 of Pt.", "At Mg, Pd1, Pd2, Pd3 and Pd4, a coarser mesh of k-points may change the gradient by up to a quarter, or by 0.04 × 10²¹ V/m² where it is small."]}, "run_times": {"this_property": ["Our DFT code, r²SCAN single point with electric field gradients, 2 runs (11 atoms): 15 s (576 k-points) and 28 s (1,280 k-points) on 16 vCPUs (AMD EPYC)."]}}